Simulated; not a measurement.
{"formula": "NiPd4Cu3", "space_group": "P4/mmm", "property": "relaxed structure and formation energy", "method": {"name": "r²SCAN", "program": "dft", "known_error": "On magnetic metals in our tests, it missed measured formation enthalpies by 0.08 eV per atom and volumes by 2% on average. Its competing phases and elements may have used any of our builds. Put on one zero, their energies agreed within 0.13 meV per atom in nine of ten, but about one magnetic run in fifty ended in another state."}, "notes": ["A learned potential took the relaxation's first steps, and DFT finished it. No distortion of lower symmetry was looked for, except any that an order of spins or orbitals brings, so the crystal may be unstable against one.", "The hull is built from a list of measured and predicted phases of these elements, in the same method. Most of those were relaxed by a learned potential and then loosely by DFT, which in a few left the potential's cell as it was.", "In our tests the cohesive energies of 22 transition metals missed by 0.4 eV per atom on average, and a compound carries its elements' errors in proportion.", "The states at the Fermi level are averaged over about 0.1 eV.", "A label such as Cu1 counts that element's sites, in the structure's order.", "The formation energy is relative to ferromagnetic fcc Ni, fcc Pd (ferromagnetic in r²SCAN, unlike the real metal; the moments lower that metal by about 10 meV per Pd atom) and fcc Cu.", "Our list of phases has no other structure of this formula, so none was compared.", "r²SCAN can give a metal moments that are too large, or that the real one lacks, and can choose the wrong order."], "caution": "Some of these results are doubtful; see the notes after them.", "structure": {"cell": {"a": 4.223, "c": 5.934}, "sites": [["Ni", "1a", 0, 0, 0], ["Pd", "4i", 0, 0.5, 0.249], ["Cu", "1b", 0, 0, 0.5], ["Cu", "1c", 0.5, 0.5, 0], ["Cu", "1d", 0.5, 0.5, 0.5]], "relaxed_in": "r²SCAN", "before_relaxation": {"source": "a calculated one from the Alexandria database", "space_group": "P4/mmm", "cell": {"a": 4.246, "c": 6.059}, "sites": [["Ni", "1a", 0, 0, 0], ["Pd", "4i", 0, 0.5, 0.2481], ["Cu", "1b", 0, 0, 0.5], ["Cu", "1c", 0.5, 0.5, 0], ["Cu", "1d", 0.5, 0.5, 0.5]]}}, "values": {"formation_energy_eV_per_atom": -0.084, "energy_above_hull_meV_per_atom": 13, "cohesive_energy_eV_per_atom": 4.18, "band_gap_eV": 0.0, "states_at_fermi_level_per_eV_per_atom": 0.42, "unenhanced_sommerfeld_coefficient_mJ_per_K2_per_mol_of_atoms": 0.99, "density_g_per_cm3": 10.59, "volume_Å3_per_atom": 13.23, "magnetic_order": "antiferromagnetic", "kind_of_order_is_decided_in_this_method": true, "net_moment_μB_per_formula_unit": 0.0, "dimensions_of_bonding": 3, "is_polar": false, "nearest_neighbours_Å": {"Ni–Pd": 2.58, "Pd–Cu": 2.58}, "neighbours": {"Ni": "8 Pd at 2.58 Å and 6 Cu (2 at 2.97 and 4 at 2.99 Å)", "Pd": "2 Ni at 2.58 Å, 6 Cu at 2.58 Å and 6 Pd (1 at 2.96, 1 at 2.98 and 4 at 2.99 Å)", "Cu1": "8 Pd at 2.58 Å, 2 Ni at 2.97 Å and 4 Cu at 2.99 Å", "Cu2": "8 Pd at 2.58 Å, 2 Cu at 2.97 Å and 4 Ni at 2.99 Å", "Cu3": "8 Pd at 2.58 Å and 6 Cu (2 at 2.97 and 4 at 2.99 Å)"}, "lowest_mixture_of_other_formulas": [{"formula": "PdCu", "space_group": "Pm-3m", "share_of_atoms": 0.75, "formation_energy_eV_per_atom": -0.124, "structure_is_from": "the Materials Project"}, {"formula": "NiPd3", "space_group": "P4/mmm", "share_of_atoms": 0.167, "formation_energy_eV_per_atom": -0.023, "structure_is_by_analogy": true}, {"formula": "Ni", "share_of_atoms": 0.083}], "energy_above_that_mixture_meV_per_atom": 13}, "notes_on_the_results": {"notes": ["Against the structure on which the magnetic orders were first compared, the lowest one's relaxation strains the crystal by up to 3.0%."]}, "run_times": {"relaxation_and_ground_state": ["The learned potential PET-OMat, first guess at the structure, which DFT may not use (8 atoms): 13 s on 4 vCPUs (Intel Xeon).", "r²SCAN single point, 9 runs: from 8 s (8 atoms, 294 k-points, light settings) to 36 s (8 atoms, 810 k-points, spin-polarised) on 4 vCPUs (Intel Xeon), summing to 3.3 min.", "r²SCAN single point, 6 runs (spin-polarised): from 11 s (16 atoms, 144 k-points, light settings) to 2.8 min (32 atoms, 200 k-points) on 16 vCPUs (Intel Xeon), summing to 5.6 min.", "r²SCAN relaxation, 4 runs (spin-polarised): from 12 s (8 atoms, 384 k-points, 6 steps) to 84 s (32 atoms, 112 k-points, 6 steps) on 16 vCPUs, summing to 4.0 min.", "r²SCAN single point (16 atoms, 144 k-points, spin-polarised, light settings): 63 s on 4 vCPUs (Intel Xeon).", "r²SCAN single point with band energies (16 atoms, 400 k-points, bands at 204 k-points, spin-polarised): 54 s on 16 vCPUs (AMD EPYC).", "Together these used 3.1 vCPU-hours."]}}